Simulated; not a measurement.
{"formula": "Cs2SrEuSb2", "space_group": "P-4m2", "property": "Bader charges", "method": {"name": "r²SCAN+rVV10, with Bader's analysis of the density", "program": "our DFT code", "known_error": "In our tests on over 100 crystals, our DFT code's and VASP's mean charges of an element differed by 0.01 e in the median, and by about 0.3 e at most, in perchlorates, where our DFT code's match a calculation with all the electrons."}, "notes": ["A Bader charge is not an oxidation state: in a salt it's usually smaller, and in an alloy it also counts how the atoms share the space.", "Our own script averages the atoms' charges, and gives any maximum of the density on a bond between two like atoms of a non-metal or metalloid to those atoms.", "The values leave out spin–orbit coupling.", "The remaining notes are on the crystal's structure and ground state.", "r²SCAN can make the volume of a compound of divalent Eu 5% too small.", "r²SCAN puts europium's filled 4f states too high, so the real gap may be much wider than r²SCAN's.", "With spin–orbit coupling a gap in r²SCAN+rVV10 is usually too narrow, so it needn't be nearer the real one than the gap without.", "r²SCAN+rVV10 can choose the wrong magnetic order, or give one to a crystal that really has none."], "structure": {"cell": {"a": 5.616, "c": 8.792}, "sites": [["Cs", "2g", 0, 0.5, 0.3687], ["Sr", "1a", 0, 0, 0], ["Eu", "1b", 0.5, 0.5, 0], ["Sb", "2g", 0, 0.5, 0.8051]], "relaxed_in": "r²SCAN+rVV10", "starting_structure": "a calculated one from the Open Quantum Materials Database"}, "values": {"mean_charges_e": {"Cs": 0.69, "Sr": 1.34, "Eu": 1.21, "Sb": -1.97}, "mean_basin_volumes_Å3": {"Cs": 45.8, "Sr": 23.0, "Eu": 26.4, "Sb": 66.4}}, "ground_state": {"method": "r²SCAN+rVV10", "program": "our DFT code", "energy_above_hull_meV_per_atom": 2, "magnetic_order": "antiferromagnetic"}, "run_times": {"this_property": ["Our DFT code, r²SCAN+rVV10 single point with Bader charges (12 atoms, 96 k-points, spin-polarised): 55 s on 16 vCPUs (Intel Xeon)."]}}